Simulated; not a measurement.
{"formula": "Cd(NH3)2Br2", "space_group": "C2/m", "property": "electric field gradients and quadrupole couplings", "method": {"name": "r²SCAN+rVV10", "program": "dft", "known_error": "In our tests on 74 crystals, 83 quadrupole couplings of various elements lay typically 10% from the measured ones, and within 25% four times in five, though small ones can be far off."}, "notes": ["The gradients are for atoms at rest. Vzz is the tensor's principal value of largest size. A coupling is the size of eQVzz/h, for the isotope's tabulated quadrupole moment Q (Stone, IAEA, INDC(NDS)-0833, 2021). A site's number counts its element's sites in the structure's order.", "Our tests had no ²H, and no ¹⁴N in a molecule. Where water or a CH₃, NH₃ or NH₄ group turns, a measured coupling is an average, and can be far smaller.", "The remaining notes are on the crystal's structure and ground state.", "The gap in r²SCAN+rVV10 is typically 20 to 30% too narrow, by our tests."], "values": {"sites": {"Cd": {"Vzz_1e21_V_per_m2": -17.8, "asymmetry": 0.06}, "N": {"Vzz_1e21_V_per_m2": -5.13, "asymmetry": 0.04, "isotope": "14N", "quadrupole_coupling_size_MHz": 2.53, "highest_NQR_line_MHz": 1.93}, "H1": {"Vzz_1e21_V_per_m2": 3.56, "asymmetry": 0.07, "isotope": "2H", "quadrupole_coupling_size_MHz": 0.246, "highest_NQR_line_MHz": 0.189}, "H2": {"Vzz_1e21_V_per_m2": 3.4, "asymmetry": 0.09, "isotope": "2H", "quadrupole_coupling_size_MHz": 0.235, "highest_NQR_line_MHz": 0.181}, "Br": {"Vzz_1e21_V_per_m2": -11.2, "asymmetry": 0.23, "Vzz_axis": "at 56° to the line to its nearest atom, an H", "isotope": "79Br", "quadrupole_coupling_size_MHz": 83.5, "highest_NQR_line_MHz": 42.1}}}, "structure": {"cell": {"a": 8.46, "b": 8.387, "c": 4.115, "beta": 90.21}, "sites": [["Cd", "2a", 0, 0, 0], ["N", "4i", 0.2668, 0, 0.0085], ["H", "4i", 0.3157, 0, 0.7832], ["H", "8j", 0.1894, 0.4026, 0.8729], ["Br", "4h", 0, 0.2359, 0.5]], "relaxed_in": "r²SCAN+rVV10", "starting_structure": "a guess, made by putting other elements into another crystal's structure, and relaxing or resizing it with learned potentials"}, "ground_state": {"method": "r²SCAN+rVV10", "program": "dft", "energy_above_hull_meV_per_atom": 0, "magnetic_order": "none"}, "notes_on_the_results": {"notes": ["By Löwdin's projections, Br's p orbital along the axis of Vzz holds 1.95 electrons, and the two across it 1.88 each on average. These counts move charge from anions to cations, so they compare only between sites with like neighbours, and to about 0.03 electron. In our tests an imbalance of under 0.2 electron followed the gradient poorly."]}, "run_times": {"this_property": ["r²SCAN+rVV10 single point with electric field gradients (11 atoms, 250 k-points): 4 s on 16 vCPUs (AMD EPYC).", "r²SCAN+rVV10 single point (11 atoms, 250 k-points): 6 s on 16 vCPUs (Intel Xeon).", "Together these used 2.7 vCPU-minutes."]}}